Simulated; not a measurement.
{"formula": "Pb6SeS5", "space_group": "C2/m", "property": "electric field gradients and quadrupole couplings", "method": {"name": "r²SCAN+rVV10", "program": "dft", "known_error": "In our tests on 74 crystals, 83 quadrupole couplings of various elements lay typically 10% from the measured ones, and within 25% four times in five, though small ones can be far off."}, "notes": ["The gradients are for atoms at rest. Vzz is the tensor's principal value of largest size. A coupling is the size of eQVzz/h, for the isotope's tabulated quadrupole moment Q (Stone, IAEA, INDC(NDS)-0833, 2021). A site's number counts its element's sites in the structure's order.", "Spin–orbit coupling is left out, which can move the gradients at and beside Pb. In our tests it moved some heavy elements' by next to nothing, and Bi's in Bi₂Se₃ by over half.", "We haven't compared a gradient at Pb1 and Pb2 with measurement, so the known error doesn't cover it.", "The remaining notes are on the crystal's structure and ground state.", "The ground state's two gaps alone don't show whether spin–orbit coupling has inverted the bands.", "Without spin–orbit coupling, the gap in r²SCAN+rVV10 of a compound of Pb, Bi or Po can be far wider than the real one, as it is in PbTe and Bi₂Te₃.", "With spin–orbit coupling a gap in r²SCAN+rVV10 is usually too narrow, unless the bands are inverted, so it needn't be nearer the real one than the gap without."], "structure": {"cell": {"a": 7.317, "b": 12.682, "c": 7.319, "beta": 109.51}, "sites": [["Pb", "4i", 0.2546, 0, 0.7455], ["Pb", "8j", 0.2459, 0.3303, 0.7476], ["Se", "2a", 0, 0, 0], ["S", "2d", 0, 0.5, 0.5], ["S", "4g", 0, 0.3321, 0], ["S", "4h", 0, 0.1639, 0.5]], "relaxed_in": "r²SCAN+rVV10", "starting_structure": "a calculated one from the Alexandria database"}, "values": {"sites": {"Pb1": {"Vzz_1e21_V_per_m2": -5.22, "asymmetry": 0.02}, "Pb2": {"Vzz_1e21_V_per_m2": -4.24, "asymmetry": 0.28}, "Se": {"Vzz_1e21_V_per_m2": -0.67, "asymmetry": 0.68}, "S1": {"Vzz_1e21_V_per_m2": -0.78, "asymmetry": 0.17, "Vzz_axis": "at 85° to its shortest bond (to Pb)", "isotope": "33S", "quadrupole_coupling_size_MHz": 1.3, "highest_NQR_line_MHz": 0.655}, "S2": {"Vzz_1e21_V_per_m2": 0.5, "asymmetry": 0.4, "Vzz_axis": "at 59° to its shortest bond (to Pb)", "isotope": "33S", "quadrupole_coupling_size_MHz": 0.839, "highest_NQR_line_MHz": 0.43}, "S3": {"Vzz_1e21_V_per_m2": -0.43, "asymmetry": 0.67, "Vzz_axis": "at 70° to its shortest bond (to Pb)", "isotope": "33S", "quadrupole_coupling_size_MHz": 0.726, "highest_NQR_line_MHz": 0.389}}}, "ground_state": {"method": "r²SCAN+rVV10", "program": "dft", "energy_above_hull_meV_per_atom": 3, "magnetic_order": "none"}, "notes_on_the_results": {"notes": ["By Löwdin's projections, S1's p orbital along the axis of Vzz holds 1.58 electrons, and the two across it 1.56 each on average; S2's p orbital along the axis of Vzz holds 1.56 electrons, and the two across it 1.57 each on average; S3's p orbital along the axis of Vzz holds 1.57 electrons, and the two across it 1.56 each on average. These counts move charge from anions to cations, so they compare only between sites with like neighbours, and to about 0.03 electron. In our tests an imbalance of under 0.2 electron followed the gradient poorly."]}, "run_times": {"this_property": ["r²SCAN+rVV10 single point with electric field gradients (12 atoms, 5×5×5 k-mesh): 14 s on 16 vCPUs (Intel Xeon).", "r²SCAN+rVV10 single point (12 atoms, 5×5×5 k-mesh): 11 s on 16 vCPUs (Intel Xeon).", "Together these used 6.7 vCPU-minutes."]}}